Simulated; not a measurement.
{"formula": "La4SiAs2S", "space_group": "P2/m", "property": "relaxed structure and formation energy", "method": {"name": "r²SCAN+rVV10", "program": "dft"}, "notes": ["A learned potential took the relaxation's first steps, and DFT finished it. No distortion of lower symmetry was looked for, except any that an order of spins or orbitals brings, so the crystal may be unstable against one.", "The hull is built from a list of measured and predicted phases of these elements, in the same method. Most of those were relaxed by a learned potential and then loosely by DFT, which in a few left the potential's cell as it was.", "The states at the Fermi level are averaged over about 0.1 eV.", "A label such as La1 counts that element's sites, in the structure's order.", "Our list of phases has no other structure of this formula, so none was compared."], "structure": {"cell": {"a": 7.495, "b": 4.322, "c": 7.503, "beta": 109.38}, "sites": [["La", "2m", 0.2477, 0, 0.7504], ["La", "2n", 0.2502, 0.5, 0.249], ["Si", "1a", 0, 0, 0], ["As", "1f", 0, 0.5, 0.5], ["As", "1g", 0.5, 0, 0.5], ["S", "1e", 0.5, 0.5, 0]], "relaxed_in": "r²SCAN+rVV10", "before_relaxation": {"source": "a calculated one from the Alexandria database", "space_group": "P2/m", "cell": {"a": 7.508, "b": 4.33, "c": 7.514, "beta": 109.41}, "sites": [["La", "2m", 0.2482, 0, 0.7511], ["La", "2n", 0.2501, 0.5, 0.2482], ["Si", "1a", 0, 0, 0], ["As", "1f", 0, 0.5, 0.5], ["As", "1g", 0.5, 0, 0.5], ["S", "1e", 0.5, 0.5, 0]]}}, "values": {"formation_energy_eV_per_atom": -1.718, "energy_above_hull_meV_per_atom": 46, "cohesive_energy_eV_per_atom": 5.58, "band_gap_eV": 0.0, "states_at_fermi_level_per_eV_per_atom": 0.13, "unenhanced_sommerfeld_coefficient_mJ_per_K2_per_mol_of_atoms": 0.3, "density_g_per_cm3": 5.54, "volume_Å3_per_atom": 28.66, "magnetic_order": "none", "dimensions_of_bonding": 3, "is_polar": false, "nearest_neighbours_Å": {"La–Si": 3.04, "La–As": 3.05, "La–S": 3.05}, "neighbours": {"La1": "1 Si at 3.04 Å, 3 As (2 at 3.05 and 1 at 3.08 Å) and 2 S at 3.07 Å", "La2": "1 S at 3.05 Å, 2 Si at 3.06 Å and 3 As (2 at 3.06 and 1 at 3.07 Å) [LaSAs₃, with angles of 90 and 180°]", "Si": "6 La (2 at 3.04 and 4 at 3.06 Å) [octahedron]", "As1": "6 La (4 at 3.05 and 2 at 3.07 Å)", "As2": "6 La (4 at 3.06 and 2 at 3.08 Å)", "S": "6 La (2 at 3.05 and 4 at 3.07 Å)"}, "lowest_mixture_of_other_formulas": [{"formula": "La3As2S", "space_group": "Immm", "share_of_atoms": 0.75, "formation_energy_eV_per_atom": -2.078, "structure_is_from": "Alexandria"}, {"formula": "LaSi", "space_group": "Cmcm", "share_of_atoms": 0.25, "formation_energy_eV_per_atom": -0.824, "structure_is_from": "the Materials Project"}], "energy_above_that_mixture_meV_per_atom": 46}, "notes_on_the_results": {"notes": ["Through its 3 As and 2 S, La1 shares edges with 8 La, and corners with 9 La (La–As/S–La 90 to 180°). Through its 3 As and 1 S, La2 shares edges with 5 La, and corners with 10 La (La–As/S–La 90 to 180°). That count leaves out Si.", "The formation energy is relative to double hcp La, diamond Si, grey As and orthorhombic S₈.", "No lower state came from starting with parallel or opposed spins.", "It has no gap, as the valence and conduction bands overlap, by at least 0.60 eV."], "on_the_method": {"known_error": "On compounds with a large volume per atom in our tests, it missed measured formation enthalpies by 0.06 eV per atom and volumes by 1.7% on average. Its competing phases and elements may have used any of our builds. Put on one zero, their energies agreed within 0.13 meV per atom in nine of ten, but about one magnetic run in fifty ended in another state."}}, "run_times": {"relaxation_and_ground_state": ["The learned potential PET-MAD, first guess at the structure, which DFT may not use (8 atoms): 11 s on 4 vCPUs (AMD EPYC).", "r²SCAN+rVV10 single point, 2 runs (8 atoms): 13 s (128 k-points, light settings) and 17 s (48 k-points, spin-polarised) on 4 vCPUs (AMD EPYC).", "r²SCAN+rVV10 single point, 8 runs: from 5 s (8 atoms, 128 k-points, spin-polarised, light settings) to 12 s (16 atoms, 4×4×4 k-mesh, spin-polarised, light settings) on 16 vCPUs (AMD EPYC), summing to 79 s.", "r²SCAN+rVV10 relaxation (8 atoms, 168 k-points, 4 steps): 11 s on 16 vCPUs (AMD EPYC).", "r²SCAN+rVV10 single point with band energies, 3 runs (8 atoms, 224 k-points): from 8 s (bands at 14 k-points) to 15 s (bands at 297 k-points) on 16 vCPUs (AMD EPYC), summing to 33 s.", "Together these used 36 vCPU-minutes."]}}